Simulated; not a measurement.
{"formula": "K3Li2HgF8", "space_group": "P-3m1", "property": "band gap", "method": {"name": "HSE06, without phonons or spin–orbit coupling", "program": "The DFT code, with its own PAW data", "known_error": "We have no test on such magnets, and in our tests on 44 magnetic insulators of 3d metals HSE06 missed the measured gap by 0.7 eV on average."}, "notes": ["HSE06 with spin–orbit coupling isn't set up here for magnets.", "Spin–orbit coupling, which is left out, may change this gap.", "The remaining notes are on the crystal's structure and ground state.", "Without a U, r²SCAN can turn an insulating oxide or halide with moments into a metal.", "r²SCAN can give a metal moments that are too large, or that the real one lacks, and can choose the wrong order."], "caution": "The crystal's structure or ground state is in some doubt; see the notes after the results.", "values": {"band_gap_eV": 0.22, "gap_type": null, "least_direct_gap_eV": null, "band_gap_with_spin_orbit_eV": null, "sizes_of_the_largest_moments_within_atomic_spheres_μB": {"Hg": 0.3, "F": 0.1}}, "structure": {"cell": {"a": 5.832, "c": 7.503}, "sites": [["K", "1a", 0, 0, 0], ["K", "2d", "1/3", "2/3", 0.3528], ["Li", "2d", "1/3", "2/3", 0.7973], ["Hg", "1b", 0, 0, 0.5], ["F", "2d", "1/3", "2/3", 0.0275], ["F", "6i", 0.1715, 0.8285, 0.6773]], "relaxed_in": "r²SCAN", "starting_structure": "a calculated one from the Alexandria database"}, "ground_state": {"method": "r²SCAN", "program": "dft", "energy_above_hull_meV_per_atom": 88, "band_gap_eV": 0.0, "band_gap_with_spin_orbit_eV": 0.0, "magnetic_order": "ferromagnetic"}, "notes_on_the_results": {"notes": ["By itself the majority spin has a gap of 5.44 eV, and the minority spin one of 0.22.", "The band edges were sought over the whole zone, but the least direct gap wasn't.", "HSE06's state is the lowest that the DFT code found in a search among other orbitals, spin states and valences, in the ground state's cell and magnetic order.", "It lies 7.1 meV per atom below the state that HSE06 reaches without a search, which has no gap.", "Its orbitals appear to be complex ones, which carry currents even without spin–orbit coupling, since the DFT code gave up the symmetry between k and −k for them.", "Exact exchange can favour those in a structure that is held symmetric, whereas a distortion might favour real orbitals, with another gap.", "The search can miss a lower state, and doesn't try orders of the charges or orbitals that need a larger cell.", "The gap is from a k-mesh of 100 points, and changes by under 1% on one of 294.", "The remaining notes are on the crystal's structure and ground state.", "The Hg ions lie on a symmetry axis and, by a rough count from the net moment, may have their d level partly filled. Uniform strains that split it led to no clearly lower state, but no run started from a Jahn–Teller distortion that alternates from ion to ion. So r²SCAN could have missed a gap that needs such a distortion, or an order of the orbitals or charges.", "The ground state's Fermi level lies less than 0.1 eV below a gap of about 4.4 eV, with 1 hole between them for every 14 atoms."]}, "run_times": {"this_property": ["HSE06 single point (14 atoms, 100 k-points, spin-polarised): 67 s on 16 vCPUs (Intel Xeon).", "HSE06 search for a lower state of the electrons (14 atoms, 100 k-points, spin-polarised): 14 min on 16 vCPUs (Intel Xeon).", "HSE06 single point with a search for the band edges (14 atoms, 100 k-points, spin-polarised): 6.9 min on 16 vCPUs (Intel Xeon).", "HSE06 single point with a search for the band edges, on a denser k-mesh (14 atoms, 294 k-points, spin-polarised): 5.8 min on 16 vCPUs (Intel Xeon).", "Together these used 7.5 vCPU-hours."]}}